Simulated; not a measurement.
{"formula": "Cu2HfIn", "space_group": "P6_3/mmc", "property": "orbital make-up of the electronic states", "method": {"name": "r²SCAN, with Löwdin's projections of the states", "program": "our DFT code", "known_error": "In our tests on 61 crystals, our DFT code and VASP agreed within 0.05 eV on a centre and 1 point on a share nine times in ten, but another choice of orbitals often changes a share by 10 to 60% of itself, and typically moves a centre by 0.1 eV, or by 0.3 for an early metal's d and 0.7 for a metal's p."}, "notes": ["Our DFT code projects the states on free atoms' orbitals, made orthogonal by Löwdin's method, and our own script averages over energy, so counts and shares are approximate.", "A shell's centre is the mean energy of the middle 80% of its filled states, over all its element's atoms, and its marks are the means around their 10% and 90% points. Its count includes its share of the bonds, so a formally empty shell has one too.", "Energies are from the Fermi level, and states are counted down to −12 eV, or −17 for Hf 5d, In 5s and In 5p. A shell may have gaps between its marks, so its centre is a mean and needn't be a level. Weight in a distant band can pull a mark far out, and the centre too.", "Densities of states are of both spins, and are converged to about 5%, except beside narrow peaks and in dips. Those at the Fermi level are averaged over about 0.1 eV, so beside a steep edge they take in its tail.", "The rest of the states lies in shells that aren't named, such as most elements' outer s, or in no orbital, as between the atoms. Most metals' empty p shells aren't projected on, so their neighbours' counts and shares take in part of that weight.", "These states are calculated without spin–orbit coupling, which would split Hf 5d and In 5p."], "values": {"filled_shells": {"Cu 3d": {"electrons_per_atom": 9.7, "centre_eV": -3.66, "lower_mark_eV": -4.5, "upper_mark_eV": -2.7}, "Hf 5d": {"electrons_per_atom": 3.2, "centre_eV": -2.48, "lower_mark_eV": -5.8, "upper_mark_eV": -0.4}, "In 5s": {"electrons_per_atom": 1.2, "centre_eV": -6.63, "lower_mark_eV": -8.8, "upper_mark_eV": -2.5}, "In 5p": {"electrons_per_atom": 2.7, "centre_eV": -3.19, "lower_mark_eV": -6.5, "upper_mark_eV": -0.7}}, "states_at_the_fermi_level_per_eV_per_atom": 0.31, "mean_states_per_eV_per_atom_in_ranges_from_the_fermi_level": {"−1.5 to 0 eV": 0.49, "−0.3 to 0 eV": 0.33, "0 to 0.3 eV": 0.29, "0 to 1.5 eV": 0.36}, "shares_at_the_fermi_level_percent": {"Hf 5d": 55, "In 5p": 22, "Cu 3d": 12, "In 5s": 1, "the rest": 9}, "states_at_the_fermi_level_per_eV_per_atom_of_its_element": {"Cu 3d": 0.078, "Hf 5d": 0.69, "In 5s": 0.013, "In 5p": 0.28}}, "structure": {"cell": {"a": 4.357, "c": 7.98}, "sites": [["Cu", "4f", "1/3", "2/3", 0.5973], ["Hf", "2c", "1/3", "2/3", 0.25], ["In", "2a", 0, 0, 0]], "relaxed_in": "r²SCAN", "starting_structure": "a calculated one from the Open Quantum Materials Database"}, "ground_state": {"method": "r²SCAN", "program": "our DFT code", "energy_above_hull_meV_per_atom": 0, "magnetic_order": "none"}, "notes_on_the_results": {"notes": ["Within 1.5 eV of the Fermi level the density of states, per eV and atom and averaged over about 0.1 eV, is highest (0.70) at +1.40 eV. Within 1.5 eV of the Fermi level it is lowest (0.23) at +0.90 eV."]}, "run_times": {"this_property": ["Our DFT code, r²SCAN single point with density of states (8 atoms, 500 k-points, 2,601-point k-mesh for the density of states): 96 s on 4 vCPUs (Intel Xeon)."]}}